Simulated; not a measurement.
{"formula": "SrPt2InSn", "space_group": "P2_1/m", "property": "relaxed structure and formation energy", "method": {"name": "r²SCAN", "program": "our DFT code", "known_error": "On alloys and other crystals with few anions or none in our tests, it missed measured formation enthalpies by 0.05 eV per atom and volumes by 1.5% on average. Its competing phases and elements may have used any of our builds. Put on one zero, their energies agreed within 0.13 meV per atom in nine of ten, but about one magnetic run in fifty ended in another state."}, "notes": ["A learned potential took the relaxation's first steps, and DFT finished it. No distortion of lower symmetry was looked for, except any that an order of spins or orbitals brings, so the crystal may be unstable against one.", "The values with spin–orbit coupling rest on a further run, with no atom moved. All the others leave it out. In our tests on six compounds, our DFT code and VASP differed by 0.01 eV per atom on average in the coupling's effect on the formation energy.", "The hull is built from a list of measured and predicted phases of these elements, in the same method. Most of those were relaxed by a learned potential and then loosely by DFT, which in a few left the potential's cell as it was.", "In our tests the cohesive energies of 22 transition metals missed by 0.4 eV per atom on average, and a compound carries its elements' errors in proportion.", "The states at the Fermi level are averaged over about 0.1 eV.", "A label such as Pt1 counts that element's sites, in the structure's order.", "The formation energy is relative to fcc Sr (ferromagnetic in r²SCAN, unlike the real metal; the moments lower that metal by about 8 meV per Sr atom), fcc Pt, tetragonal In and grey Sn.", "r²SCAN puts grey tin, the reference for Sn, about 0.1 eV per atom too far below white tin, the metal (against the real difference in Mehl et al., arXiv:2010.07168). So a metal's formation energy can be about 0.1 eV too high for each Sn atom, as our fit to measured intermetallics also finds, with a wide scatter. That changes its energy above the hull only where elemental Sn is a competing phase."], "structure": {"cell": {"a": 4.848, "b": 4.646, "c": 10.407, "beta": 93.84}, "sites": [["Sr", "2e", 0.2238, 0.25, 0.244], ["Pt", "2e", 0.2731, 0.25, 0.6251], ["Pt", "2e", 0.8329, 0.25, 0.9982], ["In", "2e", 0.3194, 0.25, 0.8847], ["Sn", "2e", 0.7553, 0.25, 0.5033]], "relaxed_in": "r²SCAN", "before_relaxation": {"source": "a calculated one from the Open Quantum Materials Database", "space_group": "P2_1/m", "cell": {"a": 4.878, "b": 4.693, "c": 10.435, "beta": 93.27}, "sites": [["Sr", "2e", 0.2293, 0.25, 0.2415], ["Pt", "2e", 0.2713, 0.25, 0.625], ["Pt", "2e", 0.8296, 0.25, 0.9986], ["In", "2e", 0.3184, 0.25, 0.884], ["Sn", "2e", 0.7552, 0.25, 0.503]]}}, "values": {"formation_energy_eV_per_atom": -0.822, "energy_above_hull_meV_per_atom": 31, "cohesive_energy_eV_per_atom": 4.58, "band_gap_eV": 0.0, "states_at_fermi_level_per_eV_per_atom": 0.4, "unenhanced_sommerfeld_coefficient_mJ_per_K2_per_mol_of_atoms": 0.95, "density_g_per_cm3": 10.1, "volume_Å3_per_atom": 23.39, "magnetic_order": "none", "formation_energy_with_spin_orbit_eV_per_atom": -0.792, "band_gap_with_spin_orbit_eV": 0.0, "states_at_fermi_level_with_spin_orbit_per_eV_per_atom": 0.41, "dimensions_of_bonding": 3, "is_polar": false, "nearest_neighbours_Å": {"Pt–In": 2.68, "Pt–Sn": 2.68, "Sr–Pt": 3.08}, "neighbours": {"Sr": "7 Pt at 3.08 to 3.67 Å, 4 Sn (2 at 3.51, 1 at 3.60 and 1 at 3.64 Å) and 5 In (2 at 3.53, 2 at 3.70 and 1 at 3.80 Å)", "Pt1": "4 Sn (2 at 2.68 and 2 at 2.73 Å), 1 In at 2.70 Å and 4 Sr (2 at 3.57 and 2 at 3.67 Å)", "Pt2": "4 In (1 at 2.68, 1 at 2.71 and 2 at 2.75 Å), 2 Pt at 2.83 Å and 3 Sr (1 at 3.08 and 2 at 3.43 Å)", "In": "5 Pt at 2.68 to 2.75 Å, 5 Sr (2 at 3.53, 2 at 3.70 and 1 at 3.80 Å) and 2 In at 3.70 Å", "Sn": "4 Pt (2 at 2.68 and 2 at 2.73 Å), 4 Sn (2 at 3.32 and 2 at 3.39 Å) and 4 Sr (2 at 3.51, 1 at 3.60 and 1 at 3.64 Å)"}, "lowest_mixture_of_other_formulas": [{"formula": "SrPt2In2", "space_group": "P2_1/m", "share_of_atoms": 0.5, "formation_energy_eV_per_atom": -0.813, "structure_is_from": "Alexandria"}, {"formula": "SrPt2Sn2", "space_group": "P2_1/m", "share_of_atoms": 0.5, "formation_energy_eV_per_atom": -0.862, "structure_is_from": "OQMD"}], "energy_above_that_mixture_meV_per_atom": 16}, "notes_on_the_results": {"notes": ["The crystal lies 31 meV per atom above another structure of this formula, one from OQMD in space group P2_1/m too but with its atoms arranged differently. That structure has a formation energy of −0.852 eV per atom and 23.3 Å³ per atom, and is listed with 10 atoms in its primitive cell. On its own mesh of k-points, that structure's gap is zero in r²SCAN.", "No lower state came from starting with parallel spins."]}, "run_times": {"relaxation_and_ground_state": ["The learned potential PET-MAD, first guess at the structure, which DFT may not use (10 atoms): 11 s on 4 vCPUs (AMD EPYC).", "Our DFT code, r²SCAN single point, 2 runs (10 atoms): 11 s (50 k-points, spin-polarised) and 14 s (144 k-points, light settings) on 4 vCPUs (AMD EPYC).", "Our DFT code, r²SCAN single point, 3 runs (10 atoms): from 10 s (384 k-points) to 12 s (144 k-points, spin-polarised, light settings) on 16 vCPUs (AMD EPYC), summing to 33 s.", "Our DFT code, r²SCAN relaxation, 2 runs (10 atoms, 5 steps): 13 s (160 k-points) and 23 s (384 k-points) on 16 vCPUs (AMD EPYC).", "Our DFT code, r²SCAN single point with band energies (10 atoms, 196 k-points, bands at 291 k-points): 17 s on 16 vCPUs (AMD EPYC).", "Our DFT code, r²SCAN single point with density of states (10 atoms, 96 k-points, 768-point k-mesh for the density of states): 20 s on 16 vCPUs (AMD EPYC).", "Our DFT code, r²SCAN+SOC single point with density of states (10 atoms, 96 k-points, 768-point k-mesh for the density of states): 64 s on 16 vCPUs (AMD EPYC).", "Together these used 48 vCPU-minutes."]}}